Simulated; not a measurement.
{"material": "PdBi₂", "family": "compounds of solder joints and wire bonds", "design": {"compound": "PdBi2", "pad": "Pd", "solder": "Bi"}, "formula": "PdBi2", "started_from": "a measured structure of the plain compound (Soviet Journal of Experimental and Theoretical Physics 5, 1064, 1957; Crystallography Open Database 9012855)", "space_group_of_that_start": "C2/m", "method": "r²SCAN, at 0 K, with the cell and atoms relaxed and without spin–orbit coupling", "check_against_measurements": {"summary": "For plain compounds the change of volume passed its check against diffraction, where differences between two missed by 1.6 percentage points (root mean square, 106 crystals), or 2.1 for those of Fe and Co (19). Differences in the heat missed calorimetry's by 11 kJ for each mole of atoms on 44 crystals, and by 9 on 8 of Fe and Co. Young's modulus was compared with measurements on 15, one of them calculated in another structure, while Fe₃Al, tried later, gave no value. The energy above rivals is unchecked.", "properties": {"change of volume": {"bar": "met", "least_change_taken_as_resolved": "2.2 percentage points"}, "heat of reaction": {"bar": "missed, with an error in a change of 11 kJ for each mole of atoms, against a bar of 8 and 27 for predicting no change", "least_change_taken_as_resolved": "11.1 kJ/mol of atoms"}, "Young's modulus": {"bar": "missed, with an error in a ratio of a factor of 1.33, against a bar of 1.22 and 1.58 for predicting no change", "least_change_taken_as_resolved": "34%"}}}, "warnings": "The compound is in the lowest of the ordered structures that were tried, which isn't always the one that is known, and it may form only when hot or under pressure. Most measured compounds of Cu, Ni, Fe and Co give out more heat than is calculated, so a positive heat needn't mean that one doesn't form. The rivals are the elements and a list of binary compounds, calculated in the same way, with no solid solutions or ternary compounds. Phonons aren't tested.", "volume_change_on_forming_from_the_solid_elements_percent": -13.06, "heat_of_formation_kJ_per_mole_of_atoms": -19.34, "energy_above_its_rivals_kJ_per_mole_of_atoms": 0.33, "rivals_lowest_mixture_by_shares_of_the_atoms": {"Bi": 0.333, "PdBi": 0.667}, "largest_move_of_an_atom_on_relaxing_angstrom": 0.08, "largest_strain_of_the_cells_shape_percent": 0.8, "passes_the_test_of_stability": true, "test_of_stability": "On relaxing, no atom moves by over 0.6 Å and the cell's shape strains by at most 12%. The crystal also lies at most 5 kJ for each mole of atoms above its rivals, or, if the compound without additives already lies above its own rivals, at most 5 kJ more than that.", "volume_cubic_angstrom_per_atom": 25.688, "density_g_per_cm3": 11.299, "structure_before_relaxing": {"cell_angstrom": [[6.37, -2.125, 0.0], [6.37, 2.125, 0.0], [-1.2339, 0.0, 5.529]], "symbols": ["Pd", "Pd", "Bi", "Bi", "Bi", "Bi"], "fractional_positions": [[0.226, 0.226, 0.32], [0.774, 0.774, 0.68], [0.156, 0.156, 0.821], [0.844, 0.844, 0.179], [0.424, 0.424, 0.704], [0.576, 0.576, 0.296]]}, "structure_after_relaxing": {"cell_angstrom": [[6.4406, -2.1512, -0.0387], [6.4406, 2.1512, -0.0387], [-1.2812, -0.0, 5.57]], "symbols": ["Pd", "Pd", "Bi", "Bi", "Bi", "Bi"], "fractional_positions": [[0.22277, 0.22277, 0.32941], [0.77723, 0.77723, 0.67059], [0.16007, 0.16007, 0.81439], [0.83993, 0.83993, 0.18561], [0.42599, 0.42599, 0.70456], [0.57401, 0.57401, 0.29544]]}, "hill_moduli_GPa": {"young": 53.4, "bulk": 56.9, "shear": 19.9}, "elastic_constants_in_the_relaxed_structures_axes_GPa": [[77.4, 37.7, 39.1, -0.0, -1.4, -0.0], [37.7, 86.6, 46.9, -0.0, -1.0, 0.0], [39.1, 46.9, 108.9, 0.0, -0.9, 0.0], [-0.0, -0.0, 0.0, 22.5, -0.0, -3.1], [-1.4, -1.0, -0.9, -0.0, 11.5, 0.0], [-0.0, 0.0, 0.0, -3.1, 0.0, 20.6]], "elasticity": "Voigt order xx, yy, zz, yz, xz, xy, with engineering shears, from stresses under strains of about 1% with the atoms relaxed. The moduli are Hill's means for random grains.", "run_times": ["r²SCAN relaxation of the cell (6 atoms): 220 s on 4 vCPUs (AMD EPYC).", "r²SCAN relaxation of the cell (6 atoms): 106 s on 16 vCPUs (AMD EPYC).", "r²SCAN relaxation in a strained cell, 10 runs (6 atoms): 87 to 285 s each on 16 vCPUs (AMD EPYC, Intel Xeon).", "r²SCAN bands in the DFT code (6 atoms): 79 s on 16 vCPUs (Intel Xeon)."]}